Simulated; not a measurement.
{"formula": "Y5Rh2Cu", "space_group": "I4/mcm", "property": "plasma frequency and Fermi velocity", "method": {"name": "r²SCAN", "program": "The DFT code and BoltzTraP2 26.3.1", "known_error": "In our tests on 28 metals, its plasma frequencies missed the measured ones by 13% in the median and were mostly too high, most of all in the magnets Fe and FeSn, at 1.7 and 2.6 times the measured."}, "notes": ["BoltzTraP2 interpolated the bands from 905 irreducible k-points. The sums over the Fermi surface are at 300 K, without spin–orbit coupling. The plasma frequency is Drude's, unscreened. All electrons are taken to have one mean free path λ, which isn't calculated. Correlations that make electrons heavier are left out."], "values": {"plasma_frequency_eV": 2.15, "rms_fermi_velocity_1e5_m_per_s": 2.69, "resistivity_times_mean_free_path_1e-16_ohm_m2": 30.3, "lowest_plasma_frequency_eV": 2.05, "highest_plasma_frequency_eV": 2.2, "resistivity_times_mean_free_path_along_best_axis_1e-16_ohm_m2": 29.4, "resistivity_times_mean_free_path_along_worst_axis_1e-16_ohm_m2": 32.4}, "structure": {"cell": {"a": 7.574, "c": 13.462}, "sites": [["Y", "4c", 0, 0, 0], ["Y", "16l", 0.1646, 0.6646, 0.14], ["Rh", "8h", 0.3639, 0.8639, 0], ["Cu", "4a", 0, 0, 0.25]], "relaxed_in": "r²SCAN", "starting_structure": "a calculated one from the Alexandria database"}, "ground_state": {"method": "r²SCAN", "program": "dft", "energy_above_hull_meV_per_atom": 46, "magnetic_order": "none"}, "notes_on_the_results": {"notes": ["The plasma frequency is 2.20 eV in the ab plane and 2.05 along c, with a root mean square of 2.15. On their own k-mesh, these sums have 0.59 states per eV and atom at the Fermi level.", "The resistivity times λ is 29.4 × 10⁻¹⁶ Ω m² in the ab plane and 32.4 along c, with a harmonic mean of 30.3."]}, "run_times": {"this_property": ["r²SCAN single point with band energies, 10 runs (16 atoms, 147 k-points): from 8 s (bands at 27 k-points) to 2.3 min (bands at 320 k-points) on 16 vCPUs, summing to 8.8 min.", "BoltzTraP2, band interpolation and Boltzmann transport, 5 runs (16 atoms, 9 bands): from 3 s (66 irreducible k-points) to 8 s (905 irreducible k-points) on 4 vCPUs (AMD EPYC), summing to 22 s.", "Together these used 2.4 vCPU-hours."]}}